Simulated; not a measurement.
{"formula": "La2Si2O7", "space_group": "P2_1/c", "property": "band gap under pressure", "method": {"name": "r²SCAN, from cells of slightly less and more volume with the shape and atoms relaxed, at 0 K", "program": "dft", "known_error": "In our tests of r²SCAN on nine mostly stiff crystals without moments, the gap's dE/d ln V was on average 1.0 eV from the measured one and its dE/dP 7 meV per GPa, though a soft crystal's error per GPa can be many times that."}, "notes": ["The remaining notes are on the crystal's structure and ground state.", "The gap in r²SCAN is typically 20 to 30% too narrow, by our tests."], "caution": "Some of these results are doubtful; see the notes after them.", "values": {"gap_slope_with_pressure_meV_per_GPa": null, "gap_slope_with_log_volume_eV": null, "least_direct_gap_slope_with_log_volume_eV": null, "hydrostatic_bulk_modulus_GPa": 86.2}, "structure": {"cell": {"a": 5.444, "b": 8.794, "c": 14.23, "beta": 112.09}, "sites": [["La", "4e", 0.0201, 0.189, 0.2673], ["La", "4e", 0.346, 0.1097, 0.5891], ["Si", "4e", 0.2945, 0.7431, 0.028], ["Si", "4e", 0.4113, 0.5094, 0.6795], ["O", "4e", 0.0754, 0.6529, 0.0598], ["O", "4e", 0.2277, 0.7339, 0.9077], ["O", "4e", 0.2462, 0.5856, 0.7417], ["O", "4e", 0.2738, 0.035, 0.7538], ["O", "4e", 0.3345, 0.1683, 0.1734], ["O", "4e", 0.3315, 0.5821, 0.5668], ["O", "4e", 0.4294, 0.1445, 0.4208]], "relaxed_in": "r²SCAN", "starting_structure": "a calculated one from the Materials Project"}, "ground_state": {"method": "r²SCAN", "program": "dft", "energy_above_hull_meV_per_atom": 5, "band_gap_eV": 5.54, "magnetic_order": "none"}, "notes_on_the_results": {"notes": ["With 2% less and more volume (steps of 0.02 in ln V), and the shape and atoms relaxed, the pressure changes by +1.80 and −1.65 GPa, which is a bulk modulus of 86.2 GPa. Each 1% of volume changes a by 0.46%, b by 0.28% and c by 0.34%, and the angles too.", "The r²SCAN gap changes by +13 meV when squeezed and by −91 meV when stretched. Those make no single slope. The squeezed side alone gives a dE/d ln V of −0.67 eV and the stretched side −4.56, and neither counts as a result.", "The least direct gap changes by +13 meV when squeezed and by −43 meV when stretched. Those make no single slope. The squeezed side alone gives a dE/d ln V of −0.67 eV and the stretched side −2.17, and neither counts as a result.", "The remaining notes are on the crystal's structure and ground state.", "The crystal lies 5 meV per atom above another structure of this formula, in space group P4_1."]}, "run_times": {"this_property": ["r²SCAN relaxation in a fixed cell, 9 runs (44 atoms, 60 k-points): from 34 s (3 steps) to 2.3 min (6 steps) on 16 vCPUs, summing to 9.8 min.", "r²SCAN single point with band energies, 3 runs (44 atoms): from 19 s (20 k-points, bands at 32 k-points) to 22 s (16 k-points, bands at 33 k-points) on 16 vCPUs (AMD EPYC), summing to 62 s.", "Together these used 2.9 vCPU-hours."]}}